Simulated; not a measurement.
{"formula": "LaGaTiO5", "space_group": "C2/c", "property": "refractive index and optical absorption", "method": {"name": "r²SCAN by independent particles, moved to HSE06's gap, without excitons, local fields, phonons or spin–orbit coupling", "program": "dft", "known_error": "In our tests on 54 crystals with direct gaps over 1.2 eV, it missed the refractive index measured below the gap by 3% on average, while Abbe numbers were about a quarter too high, and absorption near the edge was often only half the measured."}, "notes": ["r²SCAN misplaces the f levels of La, so the transitions from or to them are unreliable.", "The onsets share the error of HSE06's gap. In our tests on 35 oxides of early transition metals to which it gave over 4 eV, HSE06's gap was always wider than the measured one, mostly an edge of absorption, by 1.0 eV on average.", "Coordinates of k are in the reciprocal axes of the conventional cell.", "The remaining notes are on the crystal's structure and ground state.", "In a wide-gap oxide of Ti, V, Nb, Ta, Mo or W, the gap in r²SCAN is typically 0 to 15% below the measured edge of absorption, by our tests."], "structure": {"cell": {"a": 6.709, "b": 9.115, "c": 7.216, "beta": 112.3}, "sites": [["La", "4e", 0, 0.3304, 0.25], ["Ga", "4e", 0, 0.6842, 0.25], ["Ti", "4a", 0, 0, 0], ["O", "4e", 0, 0.0655, 0.25], ["O", "8f", 0.1034, 0.2029, 0.5965], ["O", "8f", 0.1937, 0.4435, 0.9256]], "relaxed_in": "r²SCAN", "starting_structure": "a calculated one from the Alexandria database"}, "values": {"refractive_index_at_long_wavelengths": 2.07, "electronic_permittivity": 4.27, "refractive_index_at_589_nm": 2.12, "refractive_index_at_589_nm_by_polarisation": {"at 9° from a": 2.1, "along b": 2.1, "nearly perpendicular to the ab plane": 2.16}, "birefringence_at_long_wavelengths": 0.053, "birefringence_at_589_nm": 0.063, "abbe_number": 27, "onset_of_direct_absorption_at_1_per_μm_eV": 4.71, "onset_above_band_gap_eV": 0.16, "onset_of_direct_absorption_at_10_per_μm_eV": 5.01, "direct_absorption_at_589_nm_per_μm": 0, "efficiency_of_an_ideal_solar_cell_0.5_μm_thick_by_direct_absorption_percent": 0.0}, "ground_state": {"method": "r²SCAN", "program": "dft", "energy_above_hull_meV_per_atom": 30, "magnetic_order": "none"}, "notes_on_the_results": {"notes": ["Every transition is moved up by 1.20 eV, which makes the least direct gap 4.63 eV, as in HSE06. The band gap in HSE06 is 4.55 eV, and without phonons nothing is absorbed between the two.", "The transition across r²SCAN's least direct gap, at a point near k = (0, 0.1, 0), is weak: its Kane energy 2|p|²/m is 0.22 eV, as a mean over polarisations. The first transition at that point whose mean Kane energy is 1 eV or more lies 0.91 eV higher.", "Some polarisation reaches 1 per μm at 4.65 eV, and at 4.79 eV all of them do, a spread of 0.14 eV. The first polarisation lies at 35° from c and the last at 10° from a, 87° apart.", "Up to 12 eV, the mean ε₂, smoothed, has peaks of 5.9 at 5.8 eV and 5.0 at 8.4 eV."]}, "run_times": {"this_property": ["HSE06 single point with band energies (16 atoms, 24 k-points, bands at 4 k-points): 20 s on 16 vCPUs (AMD EPYC).", "r²SCAN single point with independent-particle optics, 2 runs (16 atoms, 84 k-points): 22 s (1 k-point for the optics, 59 empty bands) and 6.5 min (80 empty bands) on 4 vCPUs (AMD EPYC).", "Together these used 33 vCPU-minutes."]}}